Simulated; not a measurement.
{"film": "amorphous In–Ga–Zn oxide (In:Ga:Zn = 2:1:3)", "defect": "one H in an oxygen vacancy", "method": "Plane-wave PAW DFT in VASP 6.6.1, with the potentials In_d, Ga_d_GW, Zn, O and H, at 450 eV, in a periodic amorphous cell of about 72 metal atoms, made self-consistent at the one k-point (¼, ¼, ¼). Each run begins with a rough one in PBEsol, which in a charged cell gives a BRMIX warning, as it starts from neutral atoms. Every run is a single point at a structure that r²SCAN relaxed in our DFT code, in a cell that a learned potential had quenched. A defect's structure is a minimum from a search about one site. It needn't be the lowest there, nor its charge the stable one. The cell has one defect for about 100 O, and a uniform background cancels any charge. Its O are matched to the perfect film's by the least movement, which also names any vacant site, and a distance from the defect is from the nearest of that site and its H. r²SCAN and LAK are meta-GGAs, and HSE06 is a screened hybrid. A quadrupole coupling, as NMR sees it, is C_Q = eQV_zz/h, where V_zz is the largest principal value in size of the electric field gradient at the nucleus, with the atoms at rest and no spin. η is that tensor's asymmetry, from 0 to 1, and near 1 the sign of C_Q means little. Q is 2.85783 for ²H, −25.58 for ¹⁷O, 772 for ¹¹⁵In, 107 for ⁷¹Ga and 122 for ⁶⁷Zn, in mb (Pyykkö, Mol. Phys. 116, 1328, 2018), the last good to 8%. The cores are frozen, so their polarisation is left out. The atoms described are any H, any hydroxyl's O, the nearest metal to any H on metal and, where electrons are trapped, the nearby metal or pair of metals whose spheres gain most s electrons in r²SCAN. Beside an H, those must also match the metals that hold the electrons in our DFT code. If that leaves no O or no metal, the most changed one is added, which is that within 4 Å whose 1s level the defect moves most, up or down. In, Ga and Zn count as bonded to O within 2.65, 2.35 and 2.5 Å, and to H within 2.45, 2.2 and 2.25, and H to O within 1.3.", "film's_making": "The film is modelled by 7 cubic, periodic and stoichiometric cells of 162 atoms, with no surface and no hydrogen of their own. A learned potential cooled each from a melt, at 10 K/ps from 1,900 to 700 K, at no pressure. 3 more of this film's cells were dropped for beginning to crystallise. r²SCAN relaxed the cells to zero pressure, though a cube keeps a shear stress of about 1 GPa, and aged them: it put a vacancy (neutral, and +2) or a proton at each O, or a hydride beside each metal atom, relaxed, undid that and relaxed again, and kept any form that was over 0.04 eV lower with no O–O or metal–metal bond. A wider search can still find lower ones. A sputtered or ALD film isn't made so, and its structure may differ.", "known_errors": "Against PySCF's r²SCAN with all electrons in 11 small molecules, the gradients at In, Ga and Zn were on average 10 to 12% too small with the usual potentials, and 2 to 4% with semicore ones, which free the next s and p shells. With either they were about 4% too small at O, and 3% too large at H. In four cells of amorphous InGaZnO₄, semicore potentials raised In's by 10%, Ga's by 9% and Zn's by 4%. No value here is corrected for that. In five defects' cells with the usual potentials, a cutoff of 600 eV or four k-points moved an element's in r²SCAN by under 1% on average. No larger cell was tried, and no second code has repeated a film.", "lab_check": "Against seven measured couplings of Zn, Ga and O in crystalline oxides and hydroxides, r²SCAN's median miss was 20%, which misses our bar of 15%, LAK's 20% and HSE06's 18%. r²SCAN's were 20 to 26% too small at three Ga, 43% at the one Zn, and up to 17% too large at three O. With semicore potentials, which we tried afterwards, its median miss was 18%. We found none at In or H, or in a film.", "series": "Quadrupole couplings: single H atoms in oxygen vacancies in amorphous In–Ga–Zn oxide (In:Ga:Zn = 2:1:3)", "cell": {"name": "cell 6, site 119", "atoms_with_no_defect": "In24 Ga12 Zn36 O90", "side_Å": 12.56, "film's_density_g/cm³": 6.06}, "charge": "−1", "hydrogen_is": "H on metal", "metals_about_the_vacant_site_in_the_perfect_film": "In3Zn", "atoms_within_4_Å_of_the_defect_or_described_below,_by_their_numbers_in_this_cell,_xyz_in_Å": "the vacant site: 0.09 0.31 0.01; H 161: 0.00 0.00 0.00; In 10: 0.14 -0.99 -1.49; O 92: 0.38 1.09 2.09; In 20: -0.91 -0.59 2.00; Zn 40: 2.00 1.16 1.09; In 11: -0.11 2.29 -1.55; O 122: -1.98 -1.36 -1.08; O 79: 1.00 0.65 -2.53; Zn 66: -2.71 0.42 -0.54; O 141: 1.69 2.70 -0.32; O 139: -2.49 0.78 1.35; O 80: 0.44 -2.31 1.76; O 136: 1.94 -2.06 -0.93; Zn 63: -1.40 2.36 1.79; O 119: -0.99 3.23 0.16; O 140: -1.93 1.42 -2.13; O 93: 3.54 0.19 0.54; Zn 50: -2.23 -2.81 0.30; O 100: -2.40 -2.12 2.05; Zn 52: 3.59 -1.00 -0.92; O 152: 0.16 -2.48 -2.96; In 17: 1.46 -3.59 0.36; Zn 58: 0.60 4.19 0.65; Zn 46: 2.38 -5.82 1.18", "about_this_form": ["A wider search in r²SCAN has since found a lower form at this site and charge.", "Its H is bonded as at charge +1, and metals nearby trap the two further electrons. Except in Ga-rich films with no In, such forms nearly always lie over their site's form at +1 in HSE06, even with the Fermi level at the conduction edge.", "The film doesn't go back once this defect is undone, so its changes include a lasting rearrangement."], "nuclei": [{"nucleus": "²H of atom 161", "is": "an H on metal", "neighbours_(and_how_many_O_each_metal_has)": "In at 1.80 Å (4 O), In at 2.27 Å (5 O); nearest O at 2.39 and 2.64 Å", "C_Q_MHz": {"r²SCAN": 0.047, "LAK": 0.049, "HSE06": 0.047}, "η": {"r²SCAN": 0.23, "LAK": 0.23, "HSE06": 0.24}}, {"nucleus": "¹⁷O of atom 93", "is": "the most changed O within 4 Å", "neighbours_(and_how_many_O_each_metal_has)": "Zn at 1.88 Å (4 O), Zn at 1.90 Å (4 O), In at 2.15 Å (5 O)", "from_the_defect_Å": 3.49, "in_the_perfect_film": "Zn at 1.97 Å (4 O), Zn at 2.04 Å (5 O), In at 2.19 Å (6 O), In at 2.23 Å (6 O)", "moved_from_there_Å": 0.6, "in_the_perfect_film_in_r²SCAN": {"C_Q_MHz": -1.86, "η": 0.28}, "C_Q_MHz": {"r²SCAN": 4.14, "LAK": 3.79, "HSE06": 4.34}, "η": {"r²SCAN": 0.63, "LAK": 0.67, "HSE06": 0.64}}, {"nucleus": "¹¹⁵In of atom 10", "is": "the nearest metal to an H on metal", "neighbours": "O at 2.09, 2.12, 2.17 and 2.19 Å; H at 1.80 Å; nearest metal In at 3.29 Å", "from_the_defect_Å": 1.8, "in_the_perfect_film": "O at 2.05, 2.08, 2.21, 2.23 and 2.26 Å; nearest metal Zn at 3.29 Å", "moved_from_there_Å": 0.35, "in_the_perfect_film_in_r²SCAN": {"C_Q_MHz": -370, "η": 0.29}, "C_Q_MHz": {"r²SCAN": -324, "LAK": -324, "HSE06": -338}, "η": {"r²SCAN": 0.63, "LAK": 0.62, "HSE06": 0.63}}, {"nucleus": "¹¹⁵In of atom 17", "is": "a metal with a share of the trapped electrons", "neighbours": "O at 2.05, 2.15, 2.39 and 2.60 Å; nearest metal Zn at 2.55 Å", "from_the_defect_Å": 3.89, "in_the_perfect_film": "O at 2.08, 2.11, 2.19, 2.25, 2.27 and 2.30 Å; nearest metal Ga at 2.91 Å", "moved_from_there_Å": 2.13, "s_electrons_gained_in_r²SCAN": 0.26, "in_the_perfect_film_in_r²SCAN": {"C_Q_MHz": -247, "η": 0.45}, "C_Q_MHz": {"r²SCAN": -424, "LAK": -439, "HSE06": -447}, "η": {"r²SCAN": 0.96, "LAK": 0.92, "HSE06": 0.94}}, {"nucleus": "⁶⁷Zn of atom 46", "is": "a metal with a share of the trapped electrons", "neighbours": "O at 1.92, 2.02 and 2.05 Å; nearest metal In at 2.55 Å", "from_the_defect_Å": 6.4, "in_the_perfect_film": "O at 1.86, 2.00, 2.05 and 2.06 Å; nearest metal Zn at 2.92 Å", "moved_from_there_Å": 0.51, "s_electrons_gained_in_r²SCAN": 0.06, "in_the_perfect_film_in_r²SCAN": {"C_Q_MHz": -21.8, "η": 0.35}, "C_Q_MHz": {"r²SCAN": 20.2, "LAK": -20.6, "HSE06": -20.6}, "η": {"r²SCAN": 0.98, "LAK": 0.98, "HSE06": 0.98}}], "other_atoms_within_4_Å": {"columns": "the atom (and its neighbours), its distance from the defect in Å, C_Q in MHz in the perfect film in r²SCAN, the same here in r²SCAN, LAK and HSE06, and η here in r²SCAN", "rows": ["O 92 (InZn3) 2.24 1.20 2.84 2.64 2.98 0.40", "In 20 (5 O and 1 H, was 6 O) 2.27 -107 -180 -178 -190 0.69", "Zn 40 (4 O, was 5 O) 2.36 -14.5 -27.8 -28.1 -29.3 0.21", "In 11 (5 O, was 6 O) 2.53 -206 170 170 180 0.53", "O 122 (InGaZn2) 2.64 2.06 1.53 1.51 1.55 0.89", "O 79 (In2Zn2) 2.72 1.20 2.71 2.60 2.86 0.17", "Zn 66 (4 O) 2.79 19.8 23.9 24.4 24.4 0.27", "O 141 (InGaZn2) 2.90 -2.48 -1.97 -1.86 -2.12 0.53", "O 139 (InZn3) 2.93 2.82 2.79 2.58 2.90 0.75", "O 80 (In2Ga) 2.94 4.48 5.26 4.90 5.51 0.66", "O 136 (In3Zn) 2.98 2.61 1.70 1.64 1.68 0.18", "Zn 63 (4 O) 3.10 -21.3 30.8 31.2 31.5 0.86", "O 119 (InZn2, was InZn3) 3.12 2.56 -3.54 -3.34 -3.72 0.81", "O 140 (InGaZn2) 3.15 2.78 2.63 2.44 2.76 0.51", "Zn 50 (4 O) 3.60 -19.3 18.0 18.3 -18.7 1.00", "O 100 (In2Zn2) 3.80 3.32 3.79 3.52 3.98 0.38", "Zn 52 (4 O) 3.84 43.9 45.4 46.3 45.7 0.21", "O 152 (In4) 3.87 -2.37 -2.08 -1.94 -2.18 0.48", "Zn 58 (4 O) 3.97 25.3 30.2 30.6 30.7 0.69"]}, "run_times": ["r²SCAN ground state, with core levels and field gradients, in VASP, 2 runs (162 atoms): 612 to 781 s each on 16 vCPUs (AMD EPYC, Intel Xeon).", "LAK ground state, with core levels and field gradients, in VASP (162 atoms): 683 s on 16 vCPUs (AMD EPYC).", "HSE06 ground state, with core levels and field gradients, in VASP (162 atoms): 2,259 s on 16 vCPUs (Intel Xeon)."]}